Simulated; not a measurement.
{"formula": "Lu2ZrO5", "space_group": "Cmcm", "property": "point defect", "of": {"defect": "N on O's site", "site": ["O", "4c", 0, 0.2556, 0.25]}, "method": {"name": "r²SCAN supercell at one k-point, searched from several starting structures in PBEsol, corrected for its size, and set against HSE06's band edges", "program": "VASP 6.6.1, with our DFT code for the band edges and the permittivity, and pydefect 0.10.1 for the correction", "known_error": "Twenty-four acceptors' levels were 0.26 eV from measured ones on average, and mostly too deep; formation energies were 0.5 eV off for Schottky and Frenkel pairs, nearly all in halides, and a like calculation of neutral oxygen vacancies was 0.8 eV off."}, "notes": ["Only the nearest neighbours are listed, so longer bonds may be left out.", "The remaining notes are on the crystal's structure and ground state.", "The gap in r²SCAN is typically 20 to 30% too narrow, by our tests."], "caution": "Some of these results are doubtful; see the notes after them.", "values": {"stable_charges": null, "transition_levels": null, "formation_energy_with_fermi_level_at_valence_band_top_eV": null, "formation_energy_with_fermi_level_in_mid_gap_eV": null}, "structure": {"cell": {"a": 4.059, "b": 10.937, "c": 10.772}, "sites": [["Lu", "8f", 0, 0.1397, 0.0641], ["Zr", "4c", 0, 0.8201, 0.25], ["O", "4c", 0, 0.2556, 0.25], ["O", "8f", 0, 0.0481, 0.6182], ["O", "8f", 0, 0.2948, 0.5828]], "relaxed_in": "r²SCAN", "starting_structure": "a calculated one, made by putting other elements into a structure from the Materials Project or the Crystallography Open Database and relaxing it with the learned potential PET-OMat"}, "ground_state": {"method": "r²SCAN", "program": "our DFT code", "energy_above_hull_meV_per_atom": 37, "magnetic_order": "none"}, "notes_on_the_results": {"notes": ["Charges from +1 to −1 were calculated, in a supercell of 80 atoms whose images lie 10.8 Å apart. There, at one mean-value k-point, away from Γ, VASP relaxed ten defect structures with PBEsol, and then, with r²SCAN, the best at each charge that the defect held. A relaxation stops, often at its first step in the second functional, once it is predicted to gain under 4 meV more in the first or 8 meV in the second, and that gain is counted. One that runs out of steps may have up to 50 meV left. The size correction (after Kumagai and Oba) uses a static permittivity of 9.3 to 15.4 by axis. Of three sites it is on the one that is lowest at a charge of −1, by 0.48 and 0.79 eV in PBEsol. Its other charges were started only there, and on another site its levels may differ.", "The band edges are HSE06's, by our DFT code, 5.8 eV apart. Aligned by the mean electrostatic potential, HSE06's valence-band top lies 0.92 eV below r²SCAN's, and its conduction-band bottom 0.33 eV above r²SCAN's, whose gap is 4.55 eV with the supercell's settings. Unless it is said below, a deep level stays put while those edges move, so its depth changes by that edge's shift.", "The defect's levels aren't settled, since r²SCAN puts Lu's 4f levels so high that they make much of the valence-band top, and would take a hole that belongs elsewhere.", "What follows is what came out all the same, and none of it is settled. As the Fermi level rises through the gap, the defect's charge goes from +1 to 0, then −1. (+1/0) lies 0.50 eV above the valence-band top and 5.30 eV below the conduction-band bottom. (0/−1) lies 1.78 eV above the valence-band top and 4.02 eV below the conduction-band bottom.", "At a charge of −1, it has 2 Zr at 2.08 Å and 2 Lu at 2.31 Å, where O had 2 Zr at 2.15 Å and 2 Lu at 2.37 Å. At a charge of 0, with one unpaired electron and 62% of the atoms' spin on one N, it has 2 Zr at 2.20 Å and 2 Lu at 2.40 Å, where O had 2 Zr at 2.15 Å and 2 Lu at 2.37 Å. At a charge of +1, it has 2 Zr at 2.19 Å and 2 Lu at 2.35 Å, where O had 2 Zr at 2.15 Å and 2 Lu at 2.37 Å.", "Formation energy, not settled: 1.06 eV with the Fermi level in mid-gap (1.68 eV at the valence-band top and −1.84 eV at the conduction-band bottom), under the conditions of growth that favour the defect most, with chemical potentials, counted from the elements at 0 K, of −1.03 eV for N and −4.23 eV for O, in equilibrium with N₂ gas at 1000 K and 1 bar, solid Lu₂O₃ from the Materials Project, solid Lu₄Zr₃O₁₂ from the Materials Project and solid LuZr₄N₆ (structure by analogy). Where the energy is below zero, the defect would form until it had moved the Fermi level. These energies put the crystal 37 meV per atom above its competing phases of other formulas, so it is taken as level with them, which narrows the chemical potentials' range or fixes them.", "At a charge of 0 the defect can capture an electron from the conduction-band bottom, which frees 4.02 eV. Its luminescence isn't settled, since its levels aren't, so these numbers are only for information. The atoms then move, by 2.5 amu^½ Å in mass-weighted distance, and give 1.15 eV to phonons, so the emission peaks at 2.86 eV. Of that relaxation, 0.35 eV is the correction for the cell's size, mostly for the ions' polarisation beyond it. The motion and its forces are only those within the cell. By the forces that set off that motion, the phonons' mean energy is 54 meV, and so the Huang–Rhys factor is 21. That makes the band 0.59 eV wide at half its height in the cold, and 0.67 eV at 300 K. The two states' parabolas cross 1.8 eV up, which is the classical barrier to capture without light. Any error in HSE06's gap passes into these energies.", "(+1/0) lies inside r²SCAN's own valence band, and is in the gap only if it really stays put while that edge moves to HSE06's."]}, "run_times": {"this_property": ["Our DFT code, r²SCAN single point (16 atoms, 48 k-points): 6 s on 4 vCPUs (AMD EPYC 9R45).", "Our DFT code, HSE06 single point with band energies (16 atoms, 24 k-points, bands at 3 k-points): 78 s on 16 vCPUs (AMD EPYC).", "Our DFT code, r²SCAN single point with band energies (16 atoms, 96 k-points, bands at 4 k-points): 17 s on 4 vCPUs (AMD EPYC).", "Our DFT code, r²SCAN DFPT Γ-point phonons, permittivity and Born charges with their ground state (16 atoms, 48 k-points, further k-points of its own for the field's response): 3.4 min on 4 vCPUs (Intel Xeon Platinum 8488C).", "pydefect, finite-size charge corrections, 12 runs: 3 s each on 4 vCPUs (AMD EPYC), summing to 36 s.", "Its runs, timed or not, include those on the perfect crystal, and any on an element, but not those behind its hull of competing phases."]}}